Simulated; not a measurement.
{"formula": "EuF2", "space_group": "Fm-3m", "property": "the elastic constants, and the bulk, shear and Young's moduli", "method": {"name": "small strains, starting from the crystal as relaxed in rev-vdW-DF2", "program": "VASP 6.6.1", "run_in": "rev-vdW-DF2", "as_run": ["VASP strained the relaxed crystal, in rev-vdW-DF2."], "in_general": "The cell is strained slightly along each independent direction, its atoms are relaxed, and the elastic constants are read from the stresses, in the ground state's own method and magnetic order. The moduli are Hill's means for a dense polycrystal at 0 K. They say how a perfect crystal gives at first, and nothing of when it yields or breaks. Our DFT code, VASP or ABINIT gives the forces and stresses, and our own scripts fit the constants to them. Outside our DFT code they also relax the atoms, and they correct VASP's stress for its cutoff.", "caveats": ["The ground state's runs didn't search the filling of the open d or f shell, so a state of lower energy, perhaps with a gap, may have been missed."]}, "notes": ["VASP strained the relaxed crystal, in rev-vdW-DF2."], "values": {"bulk_modulus_in_GPa": 72, "shear_modulus_in_GPa": 30, "Young's_modulus_in_GPa": 80}, "structure": {"cell": {"a": 5.817}, "sites": [["Eu", "4a", 0, 0, 0], ["F", "8c", 0.25, 0.25, 0.25]], "relaxed_in": "rev-vdW-DF2", "starting_structure": "a measured one from the Crystallography Open Database"}, "notes_on_the_results": {"notes": ["Elastic constants in GPa (atoms relaxed under strains of about 2%): C₁₁ = 115, C₁₂ = 50.4, C₄₄ = 29.1.", "A polycrystal, by Hill's mean: bulk modulus 72.1 GPa, shear modulus 30.4 GPa, Young's modulus 79.9 GPa, Poisson's ratio 0.32."]}, "run_times": {"this_calculation": ["The learned potential PET-OMat, finite-difference Hessian to precondition DFT's relaxation, 3 runs (3 atoms): 1 to 10 s each on 4 vCPUs (Intel Xeon), summing to 21 s.", "VASP, rev-vdW-DF2 relaxation in a fixed cell for the elastic constants, 3 runs (3 atoms, 18×18×18 k-mesh, spin-polarised): from 1.7 min (1 step) to 14 min (3 steps) on 16 vCPUs, summing to 27 min.", "Together these used 7.1 vCPU-hours."]}}